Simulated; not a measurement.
{"fragment": "N2H4", "formula": "H4N2", "face": "Ir(100)", "about": "Part of a network of reactions for the thermal atomic layer deposition of Ir on itself. The slab was cut from the crystal at rev-vdW-DF2's lattice (a = 3.859 Å), and is 7.7 Å thick, with its lowest 60% of atoms held. In rev-vdW-DF2 its surface energy is 22% above that of the lowest face that was tried, (111). In rev-vdW-DF2's tests of this slab with Cl, CO and an adatom, a finer k-mesh than the energies' moved an energy of adsorption by up to 0.009 eV (0.5%), a wider cell (where the site was the same) by 0.02 eV (0.9%), and more held layers by 0.06 eV (3.3%), where the percentages are of those energies' mean size. This face is as it was cut. A real clean Ir(100) takes on a denser, nearly hexagonal top layer, which many adsorbates undo, and which wasn't calculated.", "method": "Plane-wave PAW DFT. rev-vdW-DF2 made the structures and vibrations, from starts that learned potentials proposed, and r²SCAN+rVV10, optB88-vdW and RPBE are single points on those structures. optB88-vdW is close kin to rev-vdW-DF2, so their agreement shows little, and RPBE has no dispersion, so it binds large fragments too weakly. A star marks what is adsorbed. Each fragment is alone in its cell on a clean face, where a film that grows is crowded and rough. Energies are electronic, with no zero-point energy unless they say so. The slab is Ir80, with its lowest 48 atoms held, in a cell of 1.19 nm² by 25 Å, with a dipole correction. Its k-mesh is 2×2 shifted for structures and 3×3 shifted for energies, which are extrapolated from a Gaussian smearing of 0.2 eV. Each energy had a search for lower electronic states. rev-vdW-DF2's also tested for a magnet, and the other methods have spin only where it found one. Free molecules and solids were relaxed in rev-vdW-DF2 too, in cells and meshes of their own, and each method has one cutoff for them and the slab. Atoms count as bonded within 1.22 times the sum of their covalent radii plus 0.1 Å, and hollows of different stacking aren't told apart. Wavenumbers are with the slab held still, so by the reduced mass the stretch of a bond to one of its atoms is too low, by up to about half where that atom is much the lighter.", "search": "The learned potential PET-MAD relaxed 40 starts, which were made by docking it at random sites. It then tried 16 changes to the lowest. Another learned potential relaxed 96 more starts. DFT relaxed 4 of the proposed structures.", "known_errors": ["Against 9 binding energies of H, O and small molecules on Ru, Rh and Ir, derived from measurements, the mean absolute error was 0.33 eV (29% of the mean size) in rev-vdW-DF2, 0.49 (43%) in r²SCAN+rVV10, 0.33 (29%) in optB88-vdW and 0.29 (25%) in RPBE. In rev-vdW-DF2, all of them were too strong. RPBE's error is mostly that of NH₃ and two alkanes, which it binds too weakly or not at all. In rev-vdW-DF2, 7 differences between them of over 0.2 eV (0.61 on average) were 25% off, and 100% had the right sign. So rev-vdW-DF2 missed our pass mark (0.2 eV and 25%, with differences under 50% off and 85% right in sign). Trends between faces are barely tested. No measured case had a halogen, a precursor or a large ligand, or was on Mo or a compound.", "A random 75 early fragments were searched again, about three times as hard and from another seed. In rev-vdW-DF2 that found a state over 0.1 eV lower (3% of a mean formation energy) in 6 of them, by at most 0.8 eV. The larger ones among them had had about 50 to 65 starts on PET-MAD, where later ones have 112."], "adsorption_energy_eV": {"reaction": "N2H4(g) → N2H4*", "rev-vdW-DF2": -1.96, "r²SCAN+rVV10": -2.23, "optB88-vdW": -1.9, "RPBE": -1.03, "range": "1.20 eV, 67% of their mean size (0.33 eV without RPBE)", "signs": "agree"}, "formation_energy_eV": {"reaction": "2 NH3(g) → N2H4* + H2(g)", "rev-vdW-DF2": -0.07, "r²SCAN+rVV10": -0.18, "optB88-vdW": -0.02, "RPBE": 0.98, "range": "1.16 eV, 371% of their mean size (0.16 eV without RPBE)", "signs": "differ, but only by RPBE's"}, "desorption": {"about": "Whole, by detailed balance with an ideal gas, assuming that every collision sticks with no barrier, on 15 sites a nm². It may react sooner. The adsorbate's atoms vibrate harmonically on a rigid slab, with imaginary modes and those under 50 cm⁻¹ raised to that, which understates the entropy of what is loosely bound.", "°C": [200, 300, 400], "rev-vdW-DF2_zero_point_change_on_adsorbing_eV": 0.09, "free_energy_of_adsorption_at_10_Pa_eV": {"rev-vdW-DF2": [-0.63, -0.37, -0.11], "r²SCAN+rVV10": [-0.9, -0.63, -0.37], "optB88-vdW": [-0.57, -0.31, -0.05], "RPBE": [0.3, 0.56, 0.82]}, "log10_rate_constant_per_s": {"rev-vdW-DF2": [-2.6, 0.9, 3.3], "r²SCAN+rVV10": [-5.4, -1.4, 1.3], "optB88-vdW": [-2.0, 1.4, 3.7], "RPBE": [7.3, 9.0, 10.2], "range": [12.7, 10.4, 8.9], "range_without_RPBE": [3.4, 2.8, 2.4]}}, "in_rev-vdW-DF2": {"bonded": "N to 1 Ir (×2)", "bonds_to_the_slab_Å": {"N1–Ir(s)": [2.15], "N4–Ir(s)": [2.15]}, "own_bonds_Å": {"N1–H2": 1.03, "N1–H3": 1.03, "N1–N4": 1.46, "N4–H5": 1.03, "N4–H6": 1.03}, "bader_charge_e": 0.3, "bader_charges_e": {"N1": -0.66, "H2": 0.41, "H3": 0.4, "N4": -0.66, "H5": 0.41, "H6": 0.4}, "work_function_eV": {"clean": 5.81, "with_it": 4.43}, "d_band_centre_of_the_bonded_atoms_when_clean_eV": -2.02, "largest_move_of_a_slab_atom_Å": 0.12, "wavenumbers_cm-1": "108 148 198 345 429 579 629 862 1067 1068 1162 1317 1526 1539 3217 3219 3341 3344", "poses_and_their_eV_above_it_on_the_structures_mesh": [["N to 1 Ir (×2)", 0.0], ["N to 1 Ir", 0.27]], "structure_Å": "N1 0.00 0.00 2.09; H2 1.02 0.00 2.23; H3 -0.47 -0.55 2.83; N4 -0.45 1.39 2.09; H5 -1.47 1.39 2.23; H6 0.02 1.94 2.83; Ir(s) -0.22 -0.75 0.09; Ir(s) -0.22 2.14 0.09"}, "run_times": ["a search for a fragment's poses with the learned potential PET-MAD (86 atoms): 181 s on 16 vCPUs (AMD EPYC).", "relaxations with a learned potential, and not DFT (86 atoms): 11 s on one shared H100.", "rev-vdW-DF2 relaxation of a slab, 5 runs (80 to 86 atoms): 58 to 259 s each on 16 vCPUs (AMD EPYC, Intel Xeon).", "rev-vdW-DF2 single point on a slab, with a search for lower electronic states, 3 runs (80 to 86 atoms): 29 to 641 s each on 16 vCPUs (AMD EPYC).", "r²SCAN+rVV10 single point on a slab, with a search for lower electronic states, 2 runs (80 to 86 atoms): 193 to 303 s each on 16 vCPUs (AMD EPYC, Intel Xeon).", "optB88-vdW single point on a slab, with a search for lower electronic states, 2 runs (80 to 86 atoms): 48 to 49 s each on 16 vCPUs (AMD EPYC).", "RPBE single point on a slab, with a search for lower electronic states, 2 runs (80 to 86 atoms): 56 to 103 s each on 16 vCPUs (AMD EPYC, Intel Xeon).", "rev-vdW-DF2 force constants of an adsorbate by finite differences in the DFT code (86 atoms): 2,098 s on 16 vCPUs (Intel Xeon)."]}